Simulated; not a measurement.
{"formula": "HgCdO2", "space_group": "R-3m", "property": "dielectric response", "method": {"name": "r²SCAN perturbation theory, at 0 K", "program": "dft", "known_error": "In our tests against measurements, in r²SCAN, electronic permittivities of main-group and closed-shell compounds were typically 4% too high (65 crystals), and static ones under 20 were 4% off (85, mostly measured at room temperature)."}, "notes": ["In our tests on crystals that have gaps under 1.5 eV and no Pb or Bi, the electronic permittivity was up to 40% off.", "The indices and the reflectance, at normal incidence, hold well below the gap and above the vibrations, and the polarisability is by Clausius and Mossotti's relation. A single permittivity is a mean over directions, and the single index and the reflectance follow from the mean electronic permittivity. The principal indices are listed lowest first, and the birefringence is their spread.", "Tensors have x along a and y in the plane of a and b, and a Born tensor is that of the atom at its site's listed position, with a row for each direction of the field.", "The listed frequencies are harmonic, at Γ and transverse, with each degenerate set given once. Stability away from Γ wasn't calculated.", "The values leave out spin–orbit coupling.", "The remaining notes are on the crystal's structure and ground state.", "The gap of an oxide of Zn, Cd, In or tetravalent Sn in r²SCAN is often half the real one."], "caution": "Some of these results are doubtful; see the notes after them.", "values": {"static_permittivity": 8.44, "electronic_permittivity": 5.08, "ionic_permittivity": 3.37, "refractive_index": 2.25, "principal_refractive_indices": [2.13, 2.13, 2.482], "birefringence": 0.352, "reflectance_below_the_gap": 0.148, "electronic_polarisability_Å3_per_formula_unit": 9.03, "static_permittivity_tensor": [[7.41, 0, 0], [0, 7.41, 0], [0, 0, 10.5]], "electronic_permittivity_tensor": [[4.54, 0, 0], [0, 4.54, 0], [0, 0, 6.16]], "born_charges_e": [{"site": "Hg", "mean": 1.3, "tensor": [[0.37, 0, 0], [0, 0.37, 0], [0, 0, 3.15]]}, {"site": "Cd", "mean": 2.55, "tensor": [[2.44, 0, 0], [0, 2.44, 0], [0, 0, 2.75]]}, {"site": "O", "mean": -1.92, "tensor": [[-1.41, 0, 0], [0, -1.41, 0], [0, 0, -2.95]]}], "infrared_active_frequencies_cm-1": [87, 177, 298, 599], "permittivity_that_each_adds": [0.25, 0.67, 1.67, 0.78], "other_optical_frequencies_cm-1": [217, 651], "highest_polar_longitudinal_frequency_cm-1": 706}, "structure": {"cell": {"a": 3.49, "c": 18.682}, "sites": [["Hg", "3a", 0, 0, 0], ["Cd", "3b", 0, 0, 0.5], ["O", "6c", 0, 0, 0.1057]], "relaxed_in": "r²SCAN", "starting_structure": "a calculated one from the Materials Project"}, "ground_state": {"method": "r²SCAN", "program": "dft", "energy_above_hull_meV_per_atom": 0, "magnetic_order": "none"}, "notes_on_the_results": {"notes": ["The k-mesh may be coarse for the vibrations. It wasn't refined further, since a small error in their forces would change the static permittivity by under 4%.", "The least direct gap is only 0.91 eV in r²SCAN, whose gaps are usually too narrow, so the electronic permittivity and the figures that follow from it may be too large. In our tests r²SCAN's ε∞ was 7% above measurement in GaAs, but 29% in Cu₂O, whose band edge has d states.", "Of the 3.37 that the ions add to the mean permittivity, 1.67 comes from the vibration at 298 cm⁻¹ (kinetic energy 87% O and 11% Cd), 0.78 from that at 599 cm⁻¹ (87% O and 13% Hg) and 0.67 from that at 177 cm⁻¹ (67% Cd and 29% Hg). The lowest vibration that adds 0.1 or more is at 87 cm⁻¹ (56% Cd and 40% Hg), and adds 0.25. The polar vibrations' mean frequency, weighted by what each adds and taken over inverse squares, is 212 cm⁻¹.", "The lowest optical vibration's kinetic energy is 56% Cd and 40% Hg, and the highest one's 100% O.", "The structure's symmetry forbids piezoelectricity."]}, "run_times": {"this_property": ["r²SCAN DFPT Γ-point phonons, permittivity and Born charges with their ground state (4 atoms, 432 k-points, 1,372-point k-mesh for the density and further k-points of its own for the field's response): 41 s on 16 vCPUs (AMD EPYC)."]}}